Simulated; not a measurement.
{"formula": "URh2B2C", "space_group": "I4/mmm", "property": "a calculation that gave no result", "of": {"calculation": "the Raman spectrum"}, "method": {"name": "the Raman spectrum, for the crystal as relaxed in r²SCAN", "program": "dft"}, "notes": ["The remaining notes are on the crystal's structure and ground state.", "A partly filled 5f shell has several states in r²SCAN, and a calculation can end in one that is up to 0.1 eV per atom above the lowest, with another gap and another ranking of the magnetic orders. In our tests, r²SCAN's volumes for metals with moments on uranium ran from 4% too small to 7% too large.", "DFT can miss strong correlation in the 5f bands of uranium, so the real states at the Fermi level may be quite different.", "r²SCAN can give a metal moments that are too large, or that the real one lacks, and can choose the wrong order."], "caution": "The crystal's structure or ground state is in some doubt; see the notes after the results.", "structure": {"cell": {"a": 3.806, "c": 10.205}, "sites": [["U", "2a", 0, 0, 0], ["Rh", "4d", 0, 0.5, 0.25], ["B", "4e", 0, 0, 0.3523], ["C", "2b", 0, 0, 0.5]], "relaxed_in": "r²SCAN", "starting_structure": "a calculated one from the Materials Project"}, "ground_state": {"method": "r²SCAN", "program": "dft", "energy_above_hull_meV_per_atom": 0, "magnetic_order": "antiferromagnetic", "kind_of_order_is_decided_in_this_method": false}, "notes_on_the_results": {"notes": ["The electrons, or their response, did not reach self-consistency.", "The remaining notes are on the crystal's structure and ground state.", "The ground state's moments on uranium are the spins alone, without the orbital moments that spin–orbit coupling brings. The real moments on uranium, and their order, may be quite different, and in many such metals they vanish.", "The magnetic order is undecided, since the lowest states are too close to rank with confidence.", "In its magnetic order, a distortion strains the crystal by up to 0.9% and shifts atoms by up to 0.01 Å, which is averaged out in the structure that is given."]}, "run_times": {"this_calculation": ["r²SCAN finite-difference Γ-point phonons with their ground state, with its SCF unconverged, 2 runs (12 atoms, 768 k-points, spin-polarised): 22 to 41 min each on 16 vCPUs."]}}